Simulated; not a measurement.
{"formula": "AgIn2SbTe2", "space_group": "I-4m2", "property": "lattice thermal conductivity", "of": {"temperature_K": 600}, "method": {"name": "the phonons' Boltzmann equation with three-phonon, four-phonon and isotope scattering, and wave-like tunnelling between branches, on forces from r²SCAN+rVV10", "program": "The DFT code, phono3py 4.13 and FourPhonon 1.3, with our own scripts for the force constants", "known_error": "In our tests near 300 K, some in PBEsol, crystals that were too anharmonic for this method or had imaginary modes came out at 0.3 to 4 times the measured value."}, "notes": ["The crystal is taken as perfectly ordered, and any mixing of its elements on one kind of site, as in a solid solution, would usually lower the conductivity, and greatly if their masses differ widely.", "Wavevectors q are in the reciprocal axes of the conventional cell.", "The values leave out spin–orbit coupling.", "The remaining notes are on the crystal's structure and ground state.", "r²SCAN+rVV10 puts Cu's and Ag's filled d levels too high, so such a compound's gap is typically 0.6 to 1.1 eV too narrow, and can close.", "With spin–orbit coupling a gap in r²SCAN+rVV10 is usually too narrow, so it needn't be nearer the real one than the gap without."], "caution": "Some of these results are doubtful; see the notes after them.", "values": {"conductivity_W_per_m_K": null}, "structure": {"cell": {"a": 4.562, "c": 19.532}, "sites": [["Ag", "2a", 0, 0, 0], ["In", "4e", 0, 0, 0.3338], ["Sb", "2c", 0, 0.5, 0.25], ["Te", "4f", 0, 0.5, 0.5804]], "relaxed_in": "r²SCAN+rVV10", "starting_structure": "a calculated one, made by putting other elements into a structure from the Materials Project or the Crystallography Open Database and relaxing it with the learned potential PET-OMat"}, "ground_state": {"method": "r²SCAN+rVV10", "program": "dft", "energy_above_hull_meV_per_atom": 17, "magnetic_order": "none"}, "notes_on_the_results": {"notes": ["The conductivity isn't settled, since in displacements as large as thermal motion's at 600 K the cubic forces are 31.4% of the harmonic ones, and we trust force constants of the lattice at rest only up to 30%. The fitted force constants give no imaginary phonon.", "Its phonons' widths are on average 8.9% of their frequencies, where we trust this perturbation theory only up to 8%. Without four-phonon scattering, whose calculated rates are unsure once they are so high, the mean width would be 5.6%. The solution itself came to 0.93 W/(m K), as a mean over directions. That and the figures below may be far off, and count as no values. In our tests, crystals that were too anharmonic mostly came out at 0.4 to 0.9 times their measured conductivities, but CuI at 4 times. The force constants were fitted to the forces in 156 randomly displaced supercells, without the long-range forces of Born charges, for which the crystal's gap in r²SCAN+rVV10 is too narrow.", "By direction, the solution came to 1.04 W/(m K) in the plane of a and b, and 0.71 along c.", "The heat capacity is 1.21 MJ/(m³ K). In displacements as large as classical thermal motion's, the cubic forces are 31% of the harmonic ones. The strongest bonds set that figure, which says little of a loosely held atom. Over all the modes, most of which carry little heat, the phonons' widths are on average 8.9% of their frequencies, and would be 5.6% without four-phonon scattering. Four-phonon collisions make 43% of the scattering of those that carry the heat.", "Half of the heat is carried by phonons below 27 cm⁻¹, and nine tenths below 70, in a spectrum that reaches 188. Half is carried by free paths of over 12 nm, in modes that hold 1.2% of the heat capacity. Half is carried by phonons that are faster than 1.5 km/s, and half by those that live longer than 7.4 ps. These medians follow whichever modes still carry the heat, so more scattering can raise them.", "By frequency, in steps of 10 cm⁻¹ from zero, the shares of the heat are 16, 27, 11, 16, 12, 5, 4, 3 and 3%, with 4% above 90. By branch, counted from the lowest at each wavevector, the first 6 carry 26, 24, 11, 8, 6 and 6%, and the other 12 together 19%.", "These are the 8 modes with the largest shares of the heat on this mesh of 1,734 wavevectors, each with its number of equivalent wavevectors, its frequency, speed and lifetime, and their joint share: branch 2 at q = (1/17, 0, 0), ×4, 8 cm⁻¹, 1.8 km/s, 130 ps, 4.0%; branch 1 at q = (1/17, 0, 0), ×4, 5 cm⁻¹, 1.2 km/s, 270 ps, 3.6%; branch 1 at q = (1/17, 0, 1/3), ×8, 10 cm⁻¹, 1.4 km/s, 88 ps, 3.4%; branch 2 at q = (1/17, 0, 1/3), ×8, 11 cm⁻¹, 1.5 km/s, 70 ps, 3.0%; branch 1 at q = (2/17, 1/17, 1/3), ×16, 14 cm⁻¹, 1.6 km/s, 42 ps, 2.9%; branch 1 at q = (1/17, 1/17, 0), ×4, 11 cm⁻¹, 1.8 km/s, 93 ps, 2.4%; branch 1 at q = (1/17, 1/17, 1/3), ×8, 10 cm⁻¹, 1.2 km/s, 83 ps, 1.9%; branch 1 at q = (0, 0, 1/3), ×2, 10 cm⁻¹, 1.6 km/s, 84 ps, 1.5%. The modes nearest Γ also stand for the longer waves that the mesh misses, so their shares, and those of the lowest frequencies, depend on the mesh. The four-phonon rates are sampled at random, so the lifetime and share of a mode that is scattered mostly that way can be far off.", "It would be 89% higher without four-phonon scattering, the same with one isotope of each element, and 1% lower by relaxation times, which treat every collision as resisting the flow. The rise without four-phonon scattering is more than those collisions' share suggests, partly since it rests on modes with little other scattering, which are sampled coarsely. Tunnelling between modes gives 13% of it, or 0.12 W/(m K), which is left out of the shares of the heat above. Our own correction for the longest sound waves, which phono3py's mesh samples poorly, gives 10% of the conductivity. In grains of 100 nm, whose walls scatter every phonon, it is 0.72 W/(m K), or 77% as much. Of the heat in those grains, tunnelling aside, half is carried below 36 cm⁻¹ and nine tenths below 78, and the lowest three branches carry 50%. With the bulk crystal's tunnelling, the conductivity within such a grain is 0.83 W/(m K) along a, 0.83 along b and 0.51 along c. Tunnelling isn't calculated again for the mean values without four-phonon scattering, with one isotope of each element and in grains, but is held at 0.12 W/(m K).", "By the fitted force constants, the lowest optical mode at Γ is 26 cm⁻¹, moving the atoms mostly perpendicular to c, with 39% of its kinetic energy on Ag, 31% on Te, 18% on In and 12% on Sb; and the lowest mode of the waves that double the cell, at q = (1/2, 0, 1/2), is 22 cm⁻¹, moving the atoms mostly perpendicular to c, with 51% of its kinetic energy on Ag and 44% on Te. Under 40 cm⁻¹ the fit can be off by tens of cm⁻¹, and can hide a weak instability.", "At 600 K its phonons are strongly damped. Heat then also shifts their frequencies, which is left out, and can change the value by a third or more.", "A separate calculation of its harmonic spectrum, by frozen waves, found no imaginary mode at its own wavevectors."]}, "run_times": {"this_property": ["Drawing of randomly displaced supercells: 1 s on 4 vCPUs (AMD EPYC).", "r²SCAN+rVV10 single point, 160 runs: from 9 s (18 atoms, 36 k-points) to 61 s (30 atoms, 4×4×4 k-mesh) on 16 vCPUs, summing to 59 min.", "phono3py and FourPhonon, phonon Boltzmann transport with three-phonon scattering and randomly sampled four-phonon processes, after a fit of force constants to given forces (6 atoms, 1,734 three-phonon q-points): 3.8 min on 16 vCPUs (AMD EPYC).", "Together these used 17 vCPU-hours."]}}